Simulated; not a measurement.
{"formula": "SrSe3", "space_group": "P-42_1m", "property": "relaxed structure and formation energy", "method": {"name": "r²SCAN+rVV10", "program": "dft", "known_error": "On compounds with a large volume per atom in our tests, it missed measured formation enthalpies by 0.06 eV per atom and volumes by 1.7% on average. Its competing phases and elements may have used one too. Put on one zero, their energies agreed within 0.13 meV per atom in nine of ten, but about one magnetic run in fifty ended in another state."}, "notes": ["A learned potential took the relaxation's first steps, and DFT finished it. No distortion of lower symmetry was looked for, except any that an order of spins or orbitals brings, so the crystal may be unstable against one.", "The hull is built from a list of measured and predicted phases of these elements, in the same method. Most of those were relaxed by a learned potential and then loosely by DFT, which in a few left the potential's cell as it was.", "A label such as Se1 counts that element's sites, in the structure's order.", "The formation energy is relative to fcc Sr (ferromagnetic in r²SCAN+rVV10, unlike the real metal; the moments lower that metal by about 8 meV per Sr atom) and trigonal Se.", "The gap in r²SCAN+rVV10 is typically 20 to 30% too narrow, by our tests."], "caution": "Some of these results are doubtful; see the notes after them.", "values": {"formation_energy_eV_per_atom": -1.162, "energy_above_hull_meV_per_atom": 32, "cohesive_energy_eV_per_atom": 3.67, "band_gap_eV": 1.38, "gap_is_direct": false, "least_direct_gap_eV": 1.43, "density_g_per_cm3": 5.26, "volume_Å3_per_atom": 25.63, "magnetic_order": "none", "dimensions_of_bonding": 3, "is_polar": false, "nearest_neighbours_Å": {"Se–Se": 2.39, "Sr–Se": 3.24}, "neighbours": {"Sr": "12 Se (4 at 3.24, 4 at 3.30 and 4 at 3.63 Å)", "Se1": "2 Se at 2.39 Å (113° apart) and 4 Sr at 3.63 Å", "Se2": "1 Se at 2.39 Å and 4 Sr (2 at 3.24 and 2 at 3.30 Å)"}, "lowest_mixture_of_other_formulas": [{"formula": "SrSe", "space_group": "Fm-3m", "share_of_atoms": 0.5, "formation_energy_eV_per_atom": -2.388, "structure_is_from": "the Materials Project"}, {"formula": "Se", "share_of_atoms": 0.5}], "energy_above_that_mixture_meV_per_atom": 32}, "structure": {"cell": {"a": 7.146, "c": 4.016}, "sites": [["Sr", "2a", 0, 0, 0], ["Se", "2c", 0, 0.5, 0.1587], ["Se", "4e", 0.1972, 0.6972, 0.4877]], "relaxed_in": "r²SCAN+rVV10", "before_relaxation": {"source": "a calculated one from the Alexandria database", "space_group": "P-42_1m", "cell": {"a": 7.242, "c": 4.043}, "sites": [["Sr", "2a", 0, 0, 0], ["Se", "2c", 0, 0.5, 0.1615], ["Se", "4e", 0.1968, 0.6968, 0.4942]]}}, "notes_on_the_results": {"notes": ["Through its 12 Se, Sr shares faces with 6 Sr, and corners with 12 Sr.", "Learned potentials relaxed some other structures of this formula and put them higher, and DFT didn't calculate them, so one may still be lower.", "No moments survive from a start with parallel spins.", "The band gap is indirect, from a point near k = (0.15, 0.15, 0.11) to Γ. At their nearest, the two edges' k-points lie 0.26 Å⁻¹ apart. The least direct gap lies at Γ. Here k is in the reciprocal axes of the conventional cell."]}, "run_times": {"relaxation_and_ground_state": ["The learned potential PET-MAD, first guess at the structure, which DFT may not use (8 atoms): 11 s on 4 vCPUs (AMD EPYC).", "r²SCAN+rVV10 single point, 2 runs (8 atoms): 13 s (180 k-points) and 14 s (48 k-points, spin-polarised) on 4 vCPUs (AMD EPYC).", "r²SCAN+rVV10 relaxation (8 atoms, 48 k-points, 8 steps): 24 s on 4 vCPUs (AMD EPYC).", "r²SCAN+rVV10 single point with band energies, 3 runs (8 atoms, 48 k-points): from 13 s (bands at 11 k-points) to 22 s (bands at 48 k-points) on 4 vCPUs (AMD EPYC), summing to 50 s.", "Together these used 7.5 vCPU-minutes."]}}